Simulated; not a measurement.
{"formula": "Mg2Al2Se4S", "space_group": "P-3m1", "property": "effective masses", "method": {"name": "r²SCAN+rVV10 without spin–orbit coupling or phonons, as the bare bands' conductivity masses, averaged over each edge's carriers at 300 K", "program": "The DFT code and BoltzTraP2 26.3.1", "known_error": "In our tests against HSE06 with spin–orbit coupling, r²SCAN's mean masses were 8% off for the electrons of 12 semiconductors and 13% off for the holes of nine, which were mostly too light."}, "notes": ["A carrier's mass is the harmonic mean over directions.", "The distance to the next band is the least at one k-point, among the states within 0.1 eV of the edge.", "Spin–orbit coupling splits a degenerate valence top, and can make the holes' density-of-states mass lighter.", "Values are capped at 50 mₑ. A heavier mass is only rough, and the interpolation's noise can make it far too light.", "The remaining notes are on the crystal's structure and ground state.", "The gap in r²SCAN+rVV10 is typically 20 to 30% too narrow, by our tests."], "values": {"electron_mass_mₑ": 0.33, "electron_masses_by_direction_mₑ": {"in the ab plane": 0.26, "along c": 0.69}, "electron_density_of_states_mass_mₑ": 0.49, "effective_density_of_conduction_states_at_300_K_per_cm3": 8.6e+18, "conduction_bottom_at": "Γ", "distance_to_the_next_conduction_band_eV": 0.08, "hole_mass_mₑ": 1.6, "hole_masses_by_direction_mₑ": {"in the ab plane": 1.1, "along c": "over 50"}, "hole_density_of_states_mass_mₑ": 3.4, "effective_density_of_valence_states_at_300_K_per_cm3": 1.5e+20, "valence_top_at": "Γ", "distance_to_the_next_valence_band_eV": 0.0}, "structure": {"cell": {"a": 3.83, "c": 15.908}, "sites": [["Mg", "2d", "1/3", "2/3", 0.0931], ["Al", "2d", "1/3", "2/3", 0.673], ["Se", "2d", "1/3", "2/3", 0.3944], ["Se", "2d", "1/3", "2/3", 0.8165], ["S", "1a", 0, 0, 0]], "relaxed_in": "r²SCAN+rVV10", "starting_structure": "a calculated one, made by putting other elements into a structure from the Materials Project or the Crystallography Open Database and relaxing it with the learned potential PET-OMat"}, "ground_state": {"method": "r²SCAN+rVV10", "program": "dft", "energy_above_hull_meV_per_atom": 29, "magnetic_order": "none"}, "notes_on_the_results": {"notes": ["Holes, whose edge lies at Γ: 1.09 mₑ in the ab plane and 700 along c, with a harmonic mean of 1.63. Their density-of-states mass, with all bands and valleys, is 3.37 mₑ. Two bands meet at the edge."]}, "run_times": {"this_property": ["r²SCAN+rVV10 single point with band energies (9 atoms, 72 k-points, bands at 38 k-points): 10 s on 4 vCPUs (AMD EPYC).", "r²SCAN+rVV10 single point with band energies, 5 runs (9 atoms, 72 k-points): from 7 s (bands at 252 k-points) to 16 s (bands at 320 k-points) on 16 vCPUs (AMD EPYC), summing to 54 s.", "BoltzTraP2, band interpolation and Boltzmann transport (9 atoms, 6 bands, 654 irreducible k-points): 24 s on 4 vCPUs (AMD EPYC).", "Together these used 17 vCPU-minutes."]}}